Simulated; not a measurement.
{"formula": "Ho2Te3", "space_group": "Fddd", "property": "electric field gradients and quadrupole couplings", "method": {"name": "r²SCAN+rVV10", "program": "our DFT code", "known_error": "In our tests on 74 crystals, 83 quadrupole couplings of various elements lay typically 10% from the measured ones, and within 25% four times in five, though small ones can be far off."}, "notes": ["The gradients are for atoms at rest. Vzz is the tensor's principal value of largest size. A site's number counts its element's sites in the structure's order.", "Spin–orbit coupling is left out, which can move the gradients at and beside Te. In our tests it moved some heavy elements' by next to nothing, and Bi's in Bi₂Se₃ by over half.", "The remaining notes are on the crystal's structure and ground state.", "Ho is calculated as trivalent, with its 4f electrons held in the core, so their moment and levels are left out. Its PAW file is pslibrary's, regenerated with an added f projector that was set by agreement with VASP.", "Without spin–orbit coupling, a narrow gap in r²SCAN+rVV10 of a compound of Sb, Te, Hg or Tl can be too wide as well as too narrow.", "With spin–orbit coupling a gap in r²SCAN+rVV10 is usually too narrow, so it needn't be nearer the real one than the gap without.", "The ground state's values with spin–orbit coupling are our DFT code's without it, plus the changes that VASP finds in r²SCAN, since our DFT code can't add it with our PAW files that hold 4f electrons in the core."], "caution": "The crystal's structure or ground state is in some doubt; see the notes after the results.", "values": {"sites": {"Ho1": {"Vzz_1e21_V_per_m2": null}, "Ho2": {"Vzz_1e21_V_per_m2": null}, "Te1": {"Vzz_1e21_V_per_m2": 4.29, "asymmetry": 0.26, "Vzz_axis": "at 12° to its shortest bond (to Ho)"}, "Te2": {"Vzz_1e21_V_per_m2": 3.76, "asymmetry": 0.15, "Vzz_axis": "towards a neighbouring Ho"}}}, "structure": {"origin_choice": 2, "cell": {"a": 8.617, "b": 12.164, "c": 25.81}, "sites": [["Ho", "16g", 0.125, 0.125, 0.0421], ["Ho", "16g", 0.125, 0.125, 0.3754], ["Te", "16e", 0.3778, 0.125, 0.125], ["Te", "32h", 0.1245, 0.3758, 0.2082]], "relaxed_in": "r²SCAN+rVV10", "starting_structure": "a calculated one from the Materials Project"}, "ground_state": {"method": "r²SCAN+rVV10", "program": "our DFT code", "energy_above_hull_meV_per_atom": 0, "magnetic_order_without_4f_moments": "none"}, "notes_on_the_results": {"notes": ["In 10²¹ V/m², Vzz comes out as −3.57 (asymmetry 0.43) at Ho1 and +3.35 (asymmetry 0.09) at Ho2. That isn't given as a value, since the 4f electrons are frozen as a round shell, which leaves out their own gradient.", "By Löwdin's projections, Te1's p orbital along the axis of Vzz holds 1.51 electrons, and the two across it 1.55 each on average; Te2's p orbital along the axis of Vzz holds 1.52 electrons, and the two across it 1.55 each on average. These counts move charge from anions to cations, so they compare only between sites with like neighbours, and to about 0.03 electron. In our tests an imbalance of under 0.2 electron followed the gradient poorly.", "The remaining notes are on the crystal's structure and ground state.", "Learned potentials relaxed some other structures of this formula and put them higher, and DFT didn't calculate them, so one may still be lower.", "The ground state's band edges weren't searched for again with spin–orbit coupling, so its gap with that may be too wide."]}, "run_times": {"this_property": ["Our DFT code, r²SCAN+rVV10 single point with electric field gradients (20 atoms, 75 k-points): 19 s on 16 vCPUs (AMD EPYC).", "Our DFT code, r²SCAN+rVV10 single point (20 atoms, 75 k-points): 29 s on 16 vCPUs (AMD EPYC).", "Together these used 13 vCPU-minutes."]}}